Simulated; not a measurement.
{"formula": "Mo", "space_group": "Im-3m", "property": "relaxed structure and ground state", "method": {"name": "rev-vdW-DF2", "program": "VASP 6.6.1", "in_general": "The crystal is relaxed with density functional theory in VASP, a plane-wave PAW code, using rev-vdW-DF2, a nonlocal van der Waals functional, with spin. DFT starts from a learned potential's guess (PET-MAD or PET-OMat) where that lies near the starting structure, and from the starting structure too where the guess goes far. A few collinear magnetic orders are tried wherever a moment survives, and the relaxation keeps the starting symmetry unless such an order lowers it. All this is at 0 K, for perfectly ordered crystals, without zero-point energy, spin–orbit coupling or a Hubbard U. VASP gives the energies, forces and stresses, and our own optimiser moves the atoms and the cell, with the stress corrected for the finite cutoff."}, "structure": {"cell": {"a": 3.148}, "sites": [["Mo", "2a", 0, 0, 0]], "relaxed_in": "rev-vdW-DF2", "starting_structure": "a measured one from the Crystallography Open Database", "before_relaxation": {"space_group": "Im-3m", "cell": {"a": 3.146}, "sites": [["Mo", "2a", 0, 0, 0]]}}, "values": {"volume_Å3_per_atom": 15.6, "density_g_per_cm3": 10.22, "formation_energy_eV_per_atom": 0.0, "band_gap_eV": 0.0, "magnetic_order": "none"}, "measured": ["Measured at an unlisted temperature: a = 3.146 Å (Bernuy-Lopez et al., Chemistry of Materials, 2007; COD 4001313). The relaxed volume is 0.2% larger."], "notes_on_the_results": {"notes": ["Relaxed Mo: space group Im-3m, 1 atom in the primitive cell, 15.60 Å³ per atom, 10.22 g/cm³", "Neighbours: Mo has 14 Mo (8 at 2.73 and 6 at 3.15 Å).", "Formation energy: 0.000 eV per atom, from bcc Mo (space group Im-3m).", "Magnetism: no moments. No lower state came from starting with parallel spins.", "Band gap (rev-vdW-DF2): none, so it is a metal. The density of states at the Fermi level, averaged over about 0.1 eV, is 0.61 per eV per atom."]}, "run_times": {"this_calculation": ["VASP, rev-vdW-DF2 single point, 3 runs (1 atom, light settings): from 9 s (14×14×14 k-mesh) to 22 s (14×14×14 k-mesh, spin-polarised) on 16 vCPUs (AMD EPYC), summing to 43 s.", "The learned potential PET-OMat, finite-difference Hessian to precondition DFT's relaxation, 2 runs (1 atom): 7 to 8 s each on 4 vCPUs (Intel Xeon).", "VASP, rev-vdW-DF2 relaxation, 2 runs (1 atom, 3 steps): 34 s (20×20×20 k-mesh) and 42 s (15×15×15 k-mesh) on 16 vCPUs (Intel Xeon).", "VASP, rev-vdW-DF2 single point with band energies (1 atom, 14×14×14 k-mesh, bands at 232 k-points): 15 s on 16 vCPUs (Intel Xeon).", "Together these used 37 vCPU-minutes."]}}